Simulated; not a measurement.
{"formula": "CrNi2", "space_group": "I4/mmm", "property": "magnetic ground state among collinear orders", "method": {"name": "r²SCAN", "program": "dft", "known_error": "On metals of V to Ni other than oxides and halides in our tests, it told rightly whether a magnet has a net moment or is an antiferromagnet in 82 of 96, made strong magnets' net moments 14% too large on average, and gave moments to 13 of 22 that have no magnetic order. Its competing phases and elements may have used any of our builds. Put on one zero, their energies agreed within 0.13 meV per atom in nine of ten, but about one magnetic run in fifty ended in another state."}, "notes": ["The moments are spins alone, and a site's is that within a sphere whose radius is about 0.4 of its atom's shortest bond.", "Moments that are too large can reverse the polarisation's sign, as they do in iron.", "r²SCAN puts the magnetic metals Cr, Fe and Co too low in energy beside many of their compounds, so one that has been made can seem unstable, most of all where that element is among its competing phases.", "In our tests r²SCAN made most magnetic metals' net moments too large, a few by over half. A weak moment can be several times too large, and even a large one may not be real.", "r²SCAN's large moments on Cr made several metals' volumes over 5% too large in our tests."], "caution": "Some of these results are doubtful; see the notes after them.", "values": {"magnetic_order": "ferrimagnetic", "kind_of_order_is_decided_in_this_method": true, "net_moment_μB_per_formula_unit": 0.54, "magnetisation_T": 0.19, "site_moments_μB": {"Cr": [2.47, -2.5], "Ni": 0.32}, "spin_polarisation_at_fermi_level_percent": -3, "list_of_orders": [{"order": "the ground state's order (spins opposed in none of the Ni–Ni pairs at 2.46 Å, all of the Cr–Cr pairs at 2.50 Å and half of the Cr–Ni pairs at 2.53 Å)", "energy_meV_per_magnetic_atom": -516}, {"order": "spins opposed in all of the Cr–Cr pairs at 2.50 Å (no moment on Ni)", "energy_meV_per_magnetic_atom": -505}, {"order": "spins opposed in half of the Cr–Cr pairs at 2.50 Å (0.1 μB on Ni)", "energy_meV_per_magnetic_atom": -229}, {"order": "spins opposed in all of the Ni–Ni pairs at 2.46 Å, none of the Cr–Cr pairs at 2.50 Å and none of the Cr–Ni pairs at 2.53 Å (0.4 μB on Cr and 0.2 μB on Ni)", "energy_meV_per_magnetic_atom": -46}, {"order": "parallel spins (0.5 μB on Ni)", "energy_meV_per_magnetic_atom": 0}]}, "structure": {"cell": {"a": 2.504, "c": 10.691}, "sites": [["Cr", "2a", 0, 0, 0], ["Ni", "4e", 0, 0, 0.33]], "relaxed_in": "r²SCAN", "starting_structure": "a calculated one from the Open Quantum Materials Database"}, "ground_state": {"method": "r²SCAN", "program": "dft", "energy_above_hull_meV_per_atom": 10}, "notes_on_the_results": {"notes": ["By their coarse meshes of k-points, the list's energies can be several meV off.", "The polarisation is averaged over about 0.1 eV, and is negative since it favours the minority spin.", "Spins are opposed in all of the Cr–Cr pairs at 2.50 Å and in none at 3.54 Å.", "This is the lowest state found from 24 collinear starts. The list's distances and energies, per Cr, are from rougher runs with fewer k-points, on one structure close to the final one. With the two compared states relaxed and with the full k-points, this state lies 377 meV per Cr below parallel spins. The list leaves out further states, from −63 up."]}}